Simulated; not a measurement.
{"formula": "C49H26", "space_group": "P1", "property": "refractive index and optical absorption", "method": {"name": "r²SCAN+rVV10 by independent particles, moved to HSE06's gap, without excitons, local fields, phonons or spin–orbit coupling", "program": "dft", "known_error": "In our tests on three crystals of molecules or rare-gas atoms the refractive index was 6 to 9% too high, partly because their relaxed cells are denser than the measured ones."}, "notes": ["Local fields, which are strong in a molecule or a molecular ion, would lower the index most along its bonds, and can halve the birefringence.", "The onsets rest on HSE06's gap, which is too narrow in such crystals, and leave out excitons, which lower a real edge and so take back much of that error, or reverse it. In our two tests, that gap lay 0.3 and 0.4 eV above the measured edge of absorption.", "Coordinates of k are in the reciprocal axes of the conventional cell."], "caution": "Some of these results are doubtful; see the notes after them.", "structure": {"cell": {"a": 7.303, "b": 10.319, "c": 11.533, "alpha": 116.36, "beta": 104.88, "gamma": 91.97}, "sites": [["C", "1a", 0, 0, 0], ["C", "1a", 0.0027, 0.0715, 0.1383], ["C", "1a", 0.0311, 0.0854, 0.9384], ["C", "1a", 0.0396, 0.2252, 0.2094], ["C", "1a", 0.0671, 0.2376, 0.0109], ["C", "1a", 0.0723, 0.3074, 0.1466], ["C", "1a", 0.2833, 0.2232, 0.7092], ["C", "1a", 0.2832, 0.1471, 0.5749], ["C", "1a", 0.3237, 0.2231, 0.5085], ["C", "1a", 0.3227, 0.3755, 0.7767], ["C", "1a", 0.3542, 0.7433, 0.2554], ["C", "1a", 0.3647, 0.4547, 0.712], ["C", "1a", 0.3673, 0.3766, 0.5751], ["C", "1a", 0.405, 0.6096, 0.7833], ["C", "1a", 0.4229, 0.4551, 0.5124], ["C", "1a", 0.4382, 0.7424, 0.8484], ["C", "1a", 0.4527, 0.6086, 0.2046], ["C", "1a", 0.4512, 0.9517, 0.0613], ["C", "1a", 0.4729, 0.8961, 0.9317], ["C", "1a", 0.4871, 0.5305, 0.4705], ["C", "1a", 0.4823, 0.1016, 0.1464], ["C", "1a", 0.5222, 0.8723, 0.3455], ["C", "1a", 0.5295, 0.9959, 0.8878], ["C", "1a", 0.5321, 0.1989, 0.102], ["C", "1a", 0.5603, 0.9382, 0.7595], ["C", "1a", 0.5568, 0.147, 0.9744], ["C", "1a", 0.5692, 0.6354, 0.4455], ["C", "1a", 0.5882, 0.8736, 0.6497], ["C", "1a", 0.6131, 0.7848, 0.5244], ["C", "1a", 0.6245, 0.6389, 0.3278], ["C", "1a", 0.6719, 0.8109, 0.4182], ["C", "1a", 0.8001, 0.3131, 0.7467], ["C", "1a", 0.811, 0.5831, 0.2968], ["C", "1a", 0.7986, 0.2547, 0.6124], ["C", "1a", 0.8505, 0.5269, 0.9689], ["C", "1a", 0.8564, 0.5905, 0.0877], ["C", "1a", 0.8501, 0.4646, 0.8327], ["C", "1a", 0.8616, 0.6644, 0.2232], ["C", "1a", 0.85, 0.3456, 0.562], ["C", "1a", 0.8871, 0.8655, 0.4441], ["C", "1a", 0.9015, 0.8137, 0.3007], ["C", "1a", 0.8983, 0.5583, 0.7804], ["C", "1a", 0.8993, 0.4961, 0.6457], ["C", "1a", 0.94, 0.9094, 0.2514], ["C", "1a", 0.9391, 0.7125, 0.8612], ["C", "1a", 0.9714, 0.6376, 0.4286], ["C", "1a", 0.9697, 0.9873, 0.2017], ["C", "1a", 0.9673, 0.8452, 0.926], ["C", "1a", 1.0099, 0.7827, 0.5051], ["H", "1a", 0.0502, 0.5623, 0.4548], ["H", "1a", 0.0438, 0.279, 0.3151], ["H", "1a", 0.0266, 0.0298, 0.8327], ["H", "1a", 0.1211, 0.8393, 0.6024], ["H", "1a", 0.0914, 0.3021, 0.9617], ["H", "1a", 0.102, 0.4261, 0.2038], ["H", "1a", 0.2529, 0.1639, 0.7615], ["H", "1a", 0.2534, 0.0282, 0.5221], ["H", "1a", 0.2682, 0.7336, 0.3169], ["H", "1a", 0.2565, 0.7558, 0.1732], ["H", "1a", 0.3238, 0.1638, 0.404], ["H", "1a", 0.3216, 0.436, 0.881], ["H", "1a", 0.3575, 0.5054, 0.1675], ["H", "1a", 0.4063, 0.8743, 0.0924], ["H", "1a", 0.4649, 0.1433, 0.2465], ["H", "1a", 0.4796, 0.9685, 0.4172], ["H", "1a", 0.5044, 0.6022, 0.1215], ["H", "1a", 0.5495, 0.3158, 0.1671], ["H", "1a", 0.5832, 0.9054, 0.2836], ["H", "1a", 0.5993, 0.2233, 0.9411], ["H", "1a", 0.7591, 0.2419, 0.7854], ["H", "1a", 0.7538, 0.1379, 0.5465], ["H", "1a", 0.7894, 0.4648, 0.2335], ["H", "1a", 0.8476, 0.2991, 0.4567], ["H", "1a", 0.9282, 0.984, 0.505], ["H", "1a", 0.9348, 0.5692, 0.6076]], "relaxed_in": "r²SCAN+rVV10", "starting_structure": "a measured one from the Crystallography Open Database"}, "values": {"refractive_index_at_long_wavelengths": 2.08, "electronic_permittivity": 4.45, "refractive_index_at_589_nm": 2.39, "refractive_index_at_589_nm_by_polarisation": {"at 29° from a": 1.65, "at 16° from c": 2.47, "nearly perpendicular to the ac plane": 3.07}, "birefringence_at_long_wavelengths": 0.885, "birefringence_at_589_nm": 1.415, "abbe_number": null, "onset_of_direct_absorption_at_1_per_μm_eV": 2.1, "onset_above_band_gap_eV": 0.07, "onset_of_direct_absorption_at_10_per_μm_eV": 3.02, "direct_absorption_at_589_nm_per_μm": 1.0, "efficiency_of_an_ideal_solar_cell_0.5_μm_thick_by_direct_absorption_percent": 14.4}, "ground_state": {"method": "r²SCAN+rVV10", "program": "dft", "energy_above_hull_meV_per_atom": 345, "magnetic_order": "none"}, "notes_on_the_results": {"notes": ["Every transition is moved up by 0.57 eV, which makes the least direct gap 2.09 eV, as in HSE06. The band gap in HSE06 is 2.04 eV, and without phonons nothing is absorbed between the two.", "The transition across r²SCAN+rVV10's least direct gap, at the zone-boundary point k = (0.5, 0, −0.5), is forbidden or nearly so: its Kane energy 2|p|²/m is under 0.01 eV. The first transition at that point whose mean Kane energy is 1 eV or more lies 1.20 eV higher.", "Some polarisation reaches 1 per μm at 2.09 eV, but from 2.63 to 2.96 eV none does, and only at 3.62 eV do they all. The first polarisation lies at 44° from b and the last at 26° from a, 76° apart. In between, the strongest absorption falls back to 0.00 per μm, at 2.76 eV.", "Up to 9 eV, the mean ε₂, smoothed by 0.1 eV, has peaks of 1.2 at 2.4 eV, 8.0 at 3.4 eV, 2.7 at 5.5 eV and 3.0 at 7.5 eV.", "Light of 589 nm lies above the direct gap, so the index there is the real part of a complex one, which we haven't tested and which can change fast with the wavelength. The mean index rises by 0.0306 from 656 to 486 nm, for an Abbe number of 45.6, which doesn't count, since the crystal absorbs at or near those wavelengths.", "The mean indices, the absorption, its onsets and the efficiency are from n and k averaged over the three principal polarisations, whose permittivities are the eigenvalues of the complex tensor. The electronic permittivity is the mean of those eigenvalues in the static limit, and so needn't be the mean index squared. At 589 nm the three polarisations have indices of 1.65, 2.47 and 3.06, and coefficients 4πk/λ of 0.57, 0.99 and 1.5 per μm. The onsets that are given for single polarisations are for linear ones, which needn't be these. Where the polarisations differ much, a real film or powder can be far from their mean, depending on its grains' size and orientation.", "Sunlight (AM1.5G) offers 13.8 mA/cm² above the band gap of 2.04 eV, of which a film 500 nm thick on a mirror, with no reflection at its front, absorbs 9.0 by direct transitions. With only the radiative loss of a perfect absorber with that gap, a film's efficiency would be 14.4%.", "A weaker band lies below the main absorption, and the onset at 1 per μm may be either's.", "The remaining notes are on the crystal's structure and ground state.", "Its volume ends 5% smaller than in the measured structure from which it began. The calculation leaves out thermal and zero-point expansion.", "In our tests on crystals of molecules, so narrow a gap in r²SCAN+rVV10 was typically 25 to 40% narrower than HSE06's, which may itself be too narrow."]}, "run_times": {"this_property": ["HSE06 single point with band energies (75 atoms, 12 k-points, bands at 8 k-points): 89 s on 32 vCPUs (Intel Xeon).", "r²SCAN+rVV10 single point with independent-particle optics (75 atoms, 36 k-points, 291 bands, k·p interpolation between the k-points): 3.7 min on 16 vCPUs (Intel Xeon).", "r²SCAN+rVV10 single point with independent-particle optics (75 atoms, 36 k-points, 1 k-point for the optics, 97 empty bands): 2.2 min on 16 vCPUs (Intel Xeon).", "Together these used 2.4 vCPU-hours."]}}